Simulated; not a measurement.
{"formula": "SnS", "space_group": "Fm-3m", "property": "surface energy and work function", "of": {"face": "(1 1 1)", "termination": "half a plane of S, with Sn at 1.68 Å beneath it as cut"}, "method": {"name": "r²SCAN on a slab", "program": "dft"}, "notes": ["The cut leaves half of one plane on each side, and a face that ends in a whole plane can have very different values.", "The cut breaks 20.5 Sn–S (2.91 Å) bonds per nm², for the two new faces together.", "The slab is bare and stoichiometric. A learned potential (PET-OMat) chose its cut and starting positions, from which r²SCAN relaxed it.", "The values leave out spin–orbit coupling.", "The remaining notes are on the crystal's structure and ground state.", "The ground state's two gaps alone don't show whether spin–orbit coupling has inverted the bands."], "caution": "Some of these results are doubtful; see the notes after them.", "structure": {"cell": {"a": 5.811}, "sites": [["Sn", "4a", 0, 0, 0], ["S", "4b", 0.5, 0.5, 0.5]], "relaxed_in": "r²SCAN", "starting_structure": "a calculated one from the Materials Project", "slab": {"atoms": 20, "thickness_A": 16.8, "surface_cell": {"a": 4.11, "b": 7.12, "gamma": 90.0}}}, "values": {"surface_energy_J_per_m2": null, "work_function_eV": null}, "ground_state": {"method": "r²SCAN", "program": "dft", "energy_above_hull_meV_per_atom": 96, "magnetic_order": "none"}, "notes_on_the_results": {"notes": ["More than 3.5 Å below the face, neighbouring atoms move 0.5 Å against each other as the slab relaxes, so it may no longer be a piece of this crystal. So its figures are unreliable, and none is given as a value.", "The remaining notes are on the crystal's structure and ground state.", "The crystal lies 96 meV per atom above another structure of this formula, a measured one (COD 8104281) in space group Pnma.", "The ground state's bands, in r²SCAN, touch or overlap only slightly, and that functional can close a real gap."], "on_the_method": {"known_error": "None applies, since it gives no value."}}, "run_times": {"this_property": ["The learned potential PET-OMat, first guess at the structure, which DFT may not use (2 atoms): 8 s on 4 vCPUs (Intel Xeon).", "The learned potential PET-OMat, screening and relaxations of candidate slabs, 3 runs (at most 128 atoms): from 22 s (1 face) to 47 s (7 faces) on 16 vCPUs (Intel Xeon), summing to 99 s.", "r²SCAN relaxation in a fixed cell, 5 runs (cell with vacuum): from 9 s (10 atoms, 81 k-points, 5 steps) to 50 s (20 atoms, 54 k-points, 11 steps) on 16 vCPUs (AMD EPYC), summing to 2.8 min.", "r²SCAN single point, 5 runs: from 15 s (2 atoms, 5,000 k-points) to 73 s (4 atoms, 2,240 k-points) on 4 vCPUs (AMD EPYC), summing to 2.8 min.", "r²SCAN single point, 4 runs (cell with vacuum): from 26 s (20 atoms, 112 k-points) to 69 s (48 atoms, 50 k-points) on 16 vCPUs (AMD EPYC), summing to 2.5 min.", "r²SCAN single point with band energies (10 atoms, 196 k-points, bands at 23 k-points, cell with vacuum): 26 s on 4 vCPUs (AMD EPYC).", "r²SCAN single point with band energies (48 atoms, 50 k-points, bands at 18 k-points, cell with vacuum): 66 s on 16 vCPUs (AMD EPYC).", "Together these used 2.4 vCPU-hours.", "These runs were for 5 cuts of its faces together."]}}